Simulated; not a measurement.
{"formula": "La2FeC2", "space_group": "Pnma", "property": "relaxed structure and formation energy", "method": {"name": "r²SCAN", "program": "dft", "known_error": "On magnetic metals in our tests, it missed measured formation enthalpies by 0.08 eV per atom and volumes by 2% on average. Its competing phases and elements may have used any of our builds. Put on one zero, their energies agreed within 0.13 meV per atom in nine of ten, but about one magnetic run in fifty ended in another state."}, "notes": ["The hull is built from a list of measured and predicted phases of these elements, in the same method. Most of those were relaxed by a learned potential and then loosely by DFT, which in a few left the potential's cell as it was.", "In our tests the cohesive energies of 22 transition metals missed by 0.4 eV per atom on average, and a compound carries its elements' errors in proportion.", "The states at the Fermi level are averaged over about 0.1 eV.", "A label such as La1 counts that element's sites, in the structure's order.", "The formation energy is relative to double hcp La, ferromagnetic bcc Fe and graphite.", "Our list of phases has no other structure of this formula, so none was compared.", "r²SCAN puts the magnetic metals Cr, Fe and Co too low in energy beside many of their compounds, so one that has been made can seem unstable, most of all where that element is among its competing phases. In our tests, the formation energies of CoSb, Co₂P, Zr₂Co, HfCo₂, FeGe, FeSi and Cr₃Si lay about 0.1 to 0.2 eV per atom above measured ones, but those of Pt's alloys with Cr or Fe (CrPt₃, FePt, FePt₃ and Fe₃Pt) lay about as far below.", "r²SCAN can give a metal moments that are too large, or that the real one lacks, and can choose the wrong order."], "caution": "Some of these results are doubtful; see the notes after them.", "values": {"formation_energy_eV_per_atom": -0.109, "energy_above_hull_meV_per_atom": 123, "cohesive_energy_eV_per_atom": 5.66, "band_gap_eV": 0.0, "states_at_fermi_level_per_eV_per_atom": 0.5, "unenhanced_sommerfeld_coefficient_mJ_per_K2_per_mol_of_atoms": 1.18, "density_g_per_cm3": 6.63, "volume_Å3_per_atom": 17.91, "magnetic_order": "antiferromagnetic", "kind_of_order_is_decided_in_this_method": true, "net_moment_μB_per_formula_unit": 0.0, "dimensions_of_bonding": 3, "is_polar": false, "nearest_neighbours_Å": {"Fe–C": 1.8, "La–C": 2.59}, "neighbours": {"La1": "3 C (1 at 2.59 and 2 at 2.70 Å), 6 La at 3.16 to 3.89 Å and 4 Fe (2 at 3.22 and 2 at 3.26 Å)", "La2": "6 C at 2.68 to 3.07 Å, 5 Fe at 3.25 to 3.53 Å and 6 La at 3.46 to 3.97 Å", "Fe": "3 C at 1.80 Å and 7 La at 3.22 to 3.35 Å [FeC₃ trigonal plane]", "C1": "1 Fe at 1.80 Å and 5 La (3 at 2.59 to 2.71 and 2 at 3.06 to 3.07 Å)", "C2": "2 Fe at 1.80 Å (178° apart) and 4 La (1 at 2.68, 2 at 2.70 and 1 at 2.81 Å)"}, "shortest_distances_of_other_pairs_Å": {"Fe–Fe": 3.6}, "lowest_mixture_of_other_formulas": [{"formula": "La7Fe4C9", "space_group": "C2/m", "share_of_atoms": 0.727, "formation_energy_eV_per_atom": -0.253, "structure_is_by_analogy": true}, {"formula": "La2C", "space_group": "R-3m", "share_of_atoms": 0.218, "formation_energy_eV_per_atom": -0.223, "structure_is_by_analogy": true}, {"formula": "Fe", "share_of_atoms": 0.054}], "energy_above_that_mixture_meV_per_atom": 123}, "structure": {"cell": {"a": 6.057, "b": 5.298, "c": 11.163}, "sites": [["La", "4c", 0.0519, 0.25, 0.2099], ["La", "4c", 0.2288, 0.25, 0.5453], ["Fe", "4c", 0.2379, 0.25, 0.8371], ["C", "4c", 0.2278, 0.25, -0.002], ["C", "4c", 0.4911, 0.25, 0.7526]], "relaxed_in": "r²SCAN", "before_relaxation": {"source": "a guess, made by putting other elements into a known structure and scaling its cell", "space_group": "Pnma", "cell": {"a": 6.652, "b": 5.259, "c": 10.065}, "sites": [["La", "4c", 0.0269, 0.25, 0.2162], ["La", "4c", 0.1783, 0.25, 0.5543], ["Fe", "4c", 0.2213, 0.25, 0.8643], ["C", "4c", 0.3243, 0.25, 0.0524], ["C", "4c", 0.4573, 0.25, 0.7421]]}}, "notes_on_the_results": {"notes": ["DFT reaches this structure both by itself and after a learned potential has taken the relaxation's first steps. No distortion of lower symmetry was looked for, except any that an order of spins or orbitals brings, so the crystal may be unstable against one.", "The crystal's relaxation moved far from the starting structure.", "Through its 3 C, La1 shares edges with 2 La, and corners with 6 La (La–C–La 75 to 157°) and 5 Fe. Through its 6 C, La2 shares edges with 6 La and 3 Fe, and corners with 10 La (La–C–La 75 to 178°) and 2 Fe. Through its 3 C, Fe shares edges with 3 La, and corners with 7 La and 2 Fe (Fe–C–Fe 178°)."]}, "run_times": {"relaxation_and_ground_state": ["The learned potential PET-OMat, first guess at the structure, which DFT may not use (20 atoms): 16 s on 4 vCPUs (AMD EPYC).", "r²SCAN single point, 7 runs (20 atoms): from 26 s (24 k-points, spin-polarised) to 42 s (36 k-points, spin-polarised) on 4 vCPUs (AMD EPYC), summing to 4.0 min.", "r²SCAN single point, 23 runs: from 14 s (20 atoms, 100 k-points, spin-polarised, light settings) to 71 s (40 atoms, 60 k-points, spin-polarised, light settings) on 16 vCPUs (AMD EPYC), summing to 12 min.", "r²SCAN relaxation, 13 runs (20 atoms): from 8 s (48 k-points, 2 steps) to 77 s (108 k-points, spin-polarised, 8 steps) on 16 vCPUs (AMD EPYC), summing to 11 min.", "r²SCAN single point (20 atoms, 80 k-points, spin-polarised, light settings): 3.5 min on 16 vCPUs (AMD EPYC).", "r²SCAN single point with band energies (20 atoms, 252 k-points, bands at 192 k-points, spin-polarised): 89 s on 16 vCPUs (AMD EPYC).", "Together these used 7.8 vCPU-hours."]}}